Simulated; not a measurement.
{"formula": "MgMnGa", "space_group": "P2_1/m", "property": "magnetic ground state among collinear orders", "method": {"name": "r²SCAN", "program": "dft", "known_error": "On metals of V to Ni other than oxides and halides in our tests, it told rightly whether a magnet has a net moment or is an antiferromagnet in 82 of 96, made strong magnets' net moments 14% too large on average, and gave moments to 13 of 22 that have no magnetic order. Its competing phases and elements may have used any of our builds. Put on one zero, their energies agreed within 0.13 meV per atom in nine of ten, but about one magnetic run in fifty ended in another state."}, "notes": ["The moments are spins alone, and a site's is that within a sphere whose radius is about 0.4 of its atom's shortest bond.", "Plain r²SCAN's moments in the antiferromagnetic metals that we tested were about right where the measured ones are large, but 1 to 2 μB too high where those are about 2 μB or less. Plain r²SCAN also gives moments, small or large, to many metals that have no magnetic order.", "r²SCAN's large moments on Mn made several metals' volumes over 5% too large in our tests."], "caution": "Some of these results are doubtful; see the notes after them.", "values": {"magnetic_order": "antiferromagnetic", "kind_of_order_is_decided_in_this_method": true, "net_moment_μB_per_formula_unit": 0.0, "site_moments_μB": {"Mn": [3.75, -3.75], "Ga": [0.08, -0.08]}, "list_of_orders": [{"order": "the ground state's order (spins opposed in all of the Mn–Mn pairs at 2.68 Å, none at 2.83 Å, none at 7.31 Å and all at 7.42 Å)", "energy_meV_per_magnetic_atom": -122}, {"order": "spins opposed in all of the Mn–Mn pairs at 2.68 Å, none at 2.83 Å, all at 7.31 Å and none at 7.42 Å", "energy_meV_per_magnetic_atom": -93}, {"order": "spins opposed in all of the Mn–Mn pairs at 2.68 Å, all at 2.83 Å, all at 7.31 Å and half at 7.42 Å", "energy_meV_per_magnetic_atom": -86}, {"order": "spins opposed in all of the Mn–Mn pairs at 2.68 Å, all at 2.83 Å, none at 7.31 Å and half at 7.42 Å", "energy_meV_per_magnetic_atom": -55}, {"order": "parallel spins", "energy_meV_per_magnetic_atom": 0}]}, "structure": {"cell": {"a": 3.211, "b": 4.326, "c": 7.42, "beta": 91.08}, "sites": [["Mg", "2e", 0.2478, 0.25, 0.1263], ["Mn", "2e", 0.7277, 0.25, 0.4617], ["Ga", "2e", 0.2331, 0.25, 0.7458]], "relaxed_in": "r²SCAN", "starting_structure": "a calculated one from the Alexandria database"}, "ground_state": {"method": "r²SCAN", "program": "dft", "energy_above_hull_meV_per_atom": 24}, "notes_on_the_results": {"notes": ["By their coarse meshes of k-points, the list's energies can be several meV off.", "The crystal's relaxation began in space group P4/nmm with 6 atoms in the primitive cell, and didn't keep that symmetry.", "The crystal lies 24 meV per atom above another structure of this formula, one from our own calculations in space group Imma.", "Spins are opposed in all of the Mn–Mn pairs at 2.68 Å and in none at 2.83 Å. The spins form (1 0 −1) layers 1.4 to 1.6 Å apart, two up and two down. In the usual tetragonal axes of the undistorted crystal, they are (101) layers.", "This is the lowest state found from 29 collinear starts. The list's distances and energies, per Mn, are from rougher runs with fewer k-points, on one structure close to the final one. With the two compared states relaxed and with the full k-points, this state lies 85 meV per Mn below parallel spins. The list leaves out further states, from −47 up.", "Parallel spins gain 30 meV per Mn by a distortion that changes the crystal's symmetry, to which an opposed order led, and the comparison allows for that."]}}